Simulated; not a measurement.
{"step": "SiN* → N* + Si*", "face": "Mo(110)", "about": "Part of a survey of atoms and small clusters of C, B, Si and P, some with N or O, which a precursor or co-reactant might leave in the thermal atomic layer deposition of Mo on itself. The slab was cut from the crystal at rev-vdW-DF2's lattice (a = 3.149 Å), and is 6.7 Å thick, with its lowest 50% of atoms held. In rev-vdW-DF2's tests of this slab with Cl, CO and an adatom, a finer k-mesh than the energies' moved an energy of adsorption by up to 0.03 eV (1.5%), a wider cell (where the site was the same) by 0.02 eV (0.8%), and more held layers by 0.02 eV (0.9%), where the percentages are of those energies' mean size. ", "method": "Plane-wave PAW DFT in our DFT code. rev-vdW-DF2 made the structures and vibrations, from starts that learned potentials proposed, and r²SCAN+rVV10, optB88-vdW and RPBE are single points on those structures. optB88-vdW is close kin to rev-vdW-DF2, so their agreement shows little, and RPBE has no dispersion, so it binds large fragments too weakly. A star marks what is adsorbed. Each fragment is alone in its cell on a clean face, where a film that grows is crowded and rough. Energies are electronic, with no zero-point energy unless they say so. The slab is Mo64, with its lowest 32 atoms held, in a cell of 1.12 nm² by 22.5 Å, with a dipole correction. Its k-mesh is 2×2 shifted for structures and 3×3 for energies, which are extrapolated from a Gaussian smearing of 0.2 eV. Each energy had a search for lower electronic states. rev-vdW-DF2's also tested for a magnet, and the other methods have spin only where it found one. Wavenumbers are with the slab held still, so by the reduced mass the stretch of a bond to one of its atoms is too low, by up to about half where that atom is much the lighter. Reactants and products are each at their lowest found, and apart, from runs that aren't among those timed here. Atoms count as bonded within 1.22 times the sum of their covalent radii plus 0.1 Å, and hollows of different stacking aren't told apart.", "search": "The learned potential PET-MAD began 18 scans and 40 guesses with the bonds half made, and refined the lowest, which it also tried at 24 other places. Another learned potential climbed from 32 copies of the lowest tops. DFT tried 1 of the lowest paths, and a lower one may exist. Moves between sites and conformers are taken to be faster than the step. One calculator jumped between all these structures, which is the likely cause of any warning on its trajectory's energy.", "known_errors": ["Against 15 barriers of small molecules on Ru, Rh, Ir and NiAl, derived from measurements (three are those of functionals that match molecular beams, one of them RPBE), the mean absolute error was 0.41 eV (46% of the mean size) in rev-vdW-DF2, 0.50 (55%) in r²SCAN+rVV10, 0.35 (39%) in optB88-vdW and 0.16 (18%) in RPBE. On average rev-vdW-DF2 put the 7 from the gas 0.56 eV (77%) too low, the 5 splittings on the surface 0.29 eV (31%) too low and the 3 recombinations 0.28 eV (22%) too high. In rev-vdW-DF2, 29 differences between them of over 0.2 eV (0.87 on average) were 58% off, and 86% had the right sign. So rev-vdW-DF2 missed our pass mark (0.2 eV and 25%, with differences under 50% off and 85% right in sign). RPBE met it. Trends between faces are barely tested. No measured case had a halogen, a precursor or a large ligand, or was on Mo or a silicide.", "No measured case had B, Si, P, a bare cluster or a C–C scission, and the error in an energy of formation grows with each atom.", "A random 162 steps were searched again on PET-MAD alone, about three times as hard and from another seed. In rev-vdW-DF2 its top was over 0.1 eV lower (about 14% of a typical barrier) in 24, and that much higher in 11. Only 10 of the lower ones were converged saddles that lead to the products, and those were at most 0.5 eV lower.", "As a test of the program alone, VASP made r²SCAN+rVV10 single points on the same structures for 1099 steps of smaller fragments without spin. Its barriers differed from our DFT code's by a mean 0.004 eV (0.6% of their mean size), and by at most 0.03."], "outcome": "The top is a saddle that was converged on DFT's forces, with a negative curvature along its mode. DFT relaxations from its two sides gave the structures before and after it. Those could stop at 0.05 eV/Å, so either may be a shelf and no true minimum.", "top_above_the_reactants_eV": {"rev-vdW-DF2": 0.3, "r²SCAN+rVV10": 0.3, "optB88-vdW": 0.31, "RPBE": 0.27, "range": "0.04 eV, 14% of their mean size (0.01 eV without RPBE)"}, "reaction_energy_eV": {"rev-vdW-DF2": -0.41, "r²SCAN+rVV10": -0.53, "optB88-vdW": -0.42, "RPBE": -0.49, "range": "0.12 eV, 26% of their mean size (0.12 eV without RPBE)", "signs": "agree"}, "rates": {"about": "By transition-state theory, at kT/h over the highest in free energy of the top and the two sides, with no tunnelling, diffusion or count of equivalent paths. Where two fragments meet, a constant is per site, and is to be multiplied by both coverages. The adsorbate's atoms vibrate harmonically on a rigid slab, with imaginary modes and those under 50 cm⁻¹ raised to that, which understates the entropy of what is loosely bound.", "°C": [200, 300, 400], "forward": {"rev-vdW-DF2_zero_point_change_to_the_top_eV": -0.03, "rev-vdW-DF2_prefactor_over_the_top_at_300_°C_per_s": "5.9e+12", "log10_rate_constant_per_s": {"rev-vdW-DF2": [9.8, 10.4, 10.7], "r²SCAN+rVV10": [9.8, 10.3, 10.7], "optB88-vdW": [9.7, 10.2, 10.6], "RPBE": [10.2, 10.6, 11.0], "range": [0.5, 0.4, 0.4], "range_without_RPBE": [0.1, 0.2, 0.1]}}, "backward": {"rev-vdW-DF2_zero_point_change_to_the_top_eV": -0.02, "rev-vdW-DF2_prefactor_over_the_top_at_300_°C_per_s": "5.8e+12", "log10_rate_constant_per_s": {"rev-vdW-DF2": [5.4, 6.7, 7.6], "r²SCAN+rVV10": [4.1, 5.6, 6.7], "optB88-vdW": [5.2, 6.5, 7.5], "RPBE": [4.9, 6.3, 7.3], "range": [1.3, 1.1, 0.9], "range_without_RPBE": [1.3, 1.1, 0.9]}}}, "in_rev-vdW-DF2": {"apart": {"SiN*": "N to 3 Mo; Si to 3 Mo", "N*": "N to 3 Mo", "Si*": "Si to 4 Mo"}, "along_the_path": {"before": {"eV_against_the_top_on_the_structures_mesh": -0.29, "parting_N1–Si2_Å": 1.82, "bonded": "N to 3 Mo; Si to 3 Mo"}, "top": {"eV_against_the_top_on_the_structures_mesh": 0.0, "parting_N1–Si2_Å": 2.44, "bonded": "N to 3 Mo; Si to 4 Mo"}, "after": {"eV_against_the_top_on_the_structures_mesh": -0.57, "parting_N1–Si2_Å": 3.51, "bonded": "N to 3 Mo; Si to 4 Mo"}}, "at_the_top": {"bonds_to_the_slab_Å": {"N1–Mo(s)": [1.97, 1.98, 2.18], "Si2–Mo(s)": [2.47, 2.52, 2.81, 2.91]}, "bader_charge_e": -1.25, "bader_charges_e": {"N1": -1.22, "Si2": -0.04}, "work_function_eV": {"clean": 4.84, "with_it": 4.93}, "d_band_centre_of_the_bonded_atoms_when_clean_eV": -0.21, "largest_move_of_a_slab_atom_Å": 0.14, "wavenumbers_cm-1": "137i 193 217 281 420 515", "structure_Å": "N1 0.00 0.00 1.24; Si2 -2.35 -0.23 1.89; Mo(s) -0.46 -1.55 0.12; Mo(s) -1.39 1.13 0.00; Mo(s) 1.32 0.95 0.12; Mo(s) -3.18 -1.62 0.03; Mo(s) -4.09 1.02 0.07"}}, "run_times": ["a search for a fragment's poses with the learned potential PET-MAD (66 atoms): 87 s on 16 vCPUs (AMD EPYC).", "a search for a step's saddles with the learned potential PET-MAD (66 atoms): 206 s on 16 vCPUs (AMD EPYC).", "rev-vdW-DF2 search for a saddle and its ends in our DFT code, with the learned potential PET-MAD choosing the steps (66 atoms): 419 s on 16 vCPUs (AMD EPYC).", "rev-vdW-DF2 relaxation of a slab in our DFT code (64 atoms): 29 s on 16 vCPUs (AMD EPYC).", "rev-vdW-DF2 single point on a slab in our DFT code, with a search for lower electronic states, 3 runs (64 to 66 atoms): 19 to 693 s each on 16 vCPUs (AMD EPYC, Intel Xeon).", "r²SCAN+rVV10 single point on a slab in our DFT code, with a search for lower electronic states, 2 runs (64 to 66 atoms): 123 to 151 s each on 16 vCPUs (AMD EPYC).", "optB88-vdW single point on a slab in our DFT code, with a search for lower electronic states, 2 runs (64 to 66 atoms): 37 to 80 s each on 16 vCPUs (AMD EPYC, Intel Xeon).", "RPBE single point on a slab in our DFT code, with a search for lower electronic states, 2 runs (64 to 66 atoms): 32 to 35 s each on 16 vCPUs (AMD EPYC).", "searches for saddles and their ends with a learned potential, and not DFT (66 atoms): 12 s on one shared H100.", "rev-vdW-DF2 force constants of an adsorbate by finite differences in our DFT code (66 atoms): 133 s on 16 vCPUs (AMD EPYC)."]}